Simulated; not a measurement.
{"formula": "Li2V(AsO4)(CO3)", "space_group": "P2_1/m", "property": "orbital make-up of the electronic states", "method": {"name": "r²SCAN, with Löwdin's projections of the states", "program": "our DFT code", "known_error": "In our tests on 61 crystals, our DFT code and VASP agreed within 0.05 eV on a centre and 1 point on a share nine times in ten, but another choice of orbitals often changes a share by 10 to 60% of itself, and typically moves a centre by 0.1 eV, or by 0.3 for an early metal's d and 0.7 for a metal's p."}, "notes": ["Our DFT code projects the states on free atoms' orbitals, made orthogonal by Löwdin's method, and our own script averages over energy, so counts and shares are approximate.", "A shell's centre is the mean energy of the middle 80% of its filled states, over all its element's atoms, and its marks are the means around their 10% and 90% points. Its count includes its share of the bonds, so a formally empty shell has one too.", "What a shell has below the lowest energy that is counted, as in the 2s bands of N, O and F, is left out, so its count can be short.", "Energies are from the valence-band top, and states are counted down to −12 eV, or −17 for As 4s. A shell may have gaps between its marks, so its centre is a mean and needn't be a level. Weight in a distant band can pull a mark far out, and the centre too.", "The shares of the highest filled and the lowest empty state are means over any states that are degenerate with them. Those within 0.3 eV can differ, since a flatter band nearby can outweigh that state.", "The rest of the states lies in shells that aren't named, such as most elements' outer s, or in no orbital, as between the atoms. Most metals' empty p shells aren't projected on, so their neighbours' counts and shares take in part of that weight.", "The remaining notes are on the crystal's structure and ground state.", "r²SCAN can choose the wrong magnetic order, or give one to a crystal that really has none."], "caution": "The crystal's structure or ground state is in some doubt; see the notes after the results.", "values": {"filled_shells": {"V 3d": {"electrons_per_atom": 3.1, "centre_eV": -2.39, "lower_mark_eV": -7.3, "upper_mark_eV": -0.2}, "C 2p": {"electrons_per_atom": 1.4, "centre_eV": -7.95, "lower_mark_eV": -8.5, "upper_mark_eV": -6.8}, "As 4s": {"electrons_per_atom": 0.5, "centre_eV": -10.81, "lower_mark_eV": -11.1, "upper_mark_eV": -8.1}, "As 4p": {"electrons_per_atom": 1.2, "centre_eV": -7.12, "lower_mark_eV": -8.0, "upper_mark_eV": -5.0}, "O 2p": {"electrons_per_atom": 4.9, "centre_eV": -4.95, "lower_mark_eV": -8.6, "upper_mark_eV": -3.0}}, "shares_within_0.3_eV_of_the_valence_band_top_percent": {"V 3d": 82, "O 2p": 13, "As 4p": 1, "As 4s": 1, "C 2p": 1, "the rest": 2}, "shares_within_0.3_eV_of_the_conduction_band_bottom_percent": {"V 3d": 84, "O 2p": 13, "As 4p": 1, "C 2p": 1, "the rest": 2}, "shares_of_the_highest_filled_state_percent": {"V 3d": 80, "O 2p": 17, "C 2p": 1, "the rest": 2}, "shares_of_the_lowest_empty_state_percent": {"V 3d": 84, "O 2p": 11, "As 4p": 2, "C 2p": 1, "the rest": 2}}, "structure": {"cell": {"a": 5.007, "b": 6.481, "c": 8.586, "beta": 93.56}, "sites": [["Li", "4f", 0.2197, 0.0066, 0.2908], ["V", "2e", 0.7984, 0.25, 0.1667], ["C", "2e", 0.7305, 0.25, 0.4472], ["As", "2e", 0.2855, 0.25, 0.9167], ["O", "2e", 0.1652, 0.25, 0.0972], ["O", "2e", 0.5333, 0.25, 0.3382], ["O", "2e", 0.6218, 0.25, 0.9426], ["O", "2e", 0.6914, 0.25, 0.5899], ["O", "2e", 0.9669, 0.25, 0.3927], ["O", "4f", 0.1712, 0.0466, 0.8105]], "relaxed_in": "r²SCAN", "starting_structure": "a calculated one from the Materials Project"}, "ground_state": {"method": "r²SCAN", "program": "our DFT code", "energy_above_hull_meV_per_atom": 80, "magnetic_order": "antiferromagnetic"}, "notes_on_the_results": {"notes": ["The remaining notes are on the crystal's structure and ground state.", "Without a U, the gap in r²SCAN of a compound with moments on an open d shell can be several times too narrow."]}, "run_times": {"this_property": ["Our DFT code, r²SCAN single point with density of states (48 atoms, 80 k-points, 441-point k-mesh for the density of states, spin-polarised): 9.9 min on 16 vCPUs (Intel Xeon)."]}}